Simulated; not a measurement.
{"formula": "Sn5(BF4)F9", "space_group": "P2_1/c", "property": "band gap", "method": {"name": "HSE06, without phonons or spin–orbit coupling, but for the values that name the coupling", "program": "dft"}, "notes": ["HSE06's band edges were sought on its k-mesh, at points where the ground state's bands lie at or near their edges, and where its own levels pointed to a narrower gap. So a place that symmetry doesn't fix is usually taken from those bands, and is only rough.", "The change that spin–orbit coupling makes to the gap is from HSE06 made self-consistent with it.", "Coordinates of k are in the reciprocal axes of the conventional cell."], "caution": "The crystal's structure or ground state is in some doubt; see the notes after the results.", "values": {"band_gap_eV": 4.92, "gap_type": "indirect, but nearly direct", "valence_top_at": "near k = (0.1, 0.03, −0.32)", "conduction_bottom_at": "near k = (0.22, 0.04, 0.19)", "least_direct_gap_eV": 4.95, "least_direct_gap_at": "near k = (0.07, 0.04, 0.24)", "band_gap_with_spin_orbit_eV": 4.9, "least_direct_gap_with_spin_orbit_eV": 4.92}, "structure": {"cell": {"a": 13.453, "b": 7.546, "c": 13.801, "beta": 119.36}, "sites": [["Sn", "4e", 0.0517, 0.109, 0.3423], ["Sn", "4e", 0.1251, 0.5961, 0.5054], ["Sn", "4e", 0.2348, 0.084, 0.6811], ["Sn", "4e", 0.2982, 0.6096, 0.8183], ["Sn", "4e", 0.3791, 0.16, 0.9984], ["B", "4e", 0.4237, 0.6989, 0.1328], ["F", "4e", 0.0132, 0.1396, 0.9541], ["F", "4e", 0.078, 0.0908, 0.6834], ["F", "4e", 0.1179, 0.0162, 0.5026], ["F", "4e", 0.1452, 0.6229, 0.8242], ["F", "4e", 0.1934, 0.0307, 0.1639], ["F", "4e", 0.2017, 0.6952, 0.176], ["F", "4e", 0.2266, 0.1545, 0.0014], ["F", "4e", 0.2713, 0.1677, 0.3666], ["F", "4e", 0.3038, 0.5249, 0.3711], ["F", "4e", 0.3645, 0.6373, 0.6088], ["F", "4e", 0.3555, 0.5749, 0.0509], ["F", "4e", 0.445, 0.6388, 0.2362], ["F", "4e", 0.4741, 0.2244, 0.3688]], "relaxed_in": "r²SCAN+rVV10", "starting_structure": "a calculated one from the Materials Project"}, "ground_state": {"method": "r²SCAN+rVV10", "program": "dft", "energy_above_hull_meV_per_atom": 0, "band_gap_eV": 4.21, "band_gap_with_spin_orbit_eV": 4.18, "magnetic_order": "none"}, "notes_on_the_results": {"notes": ["At their nearest, the two edges' k-points lie 0.15 Å⁻¹ apart.", "The remaining notes are on the crystal's structure and ground state.", "The crystal's relaxation moved far from the starting structure."], "on_the_method": {"known_error": "In our tests on ten ionic halides to which it gave 4 to 6 eV, HSE06 was 1.1 to 2.6 eV narrower than the measured band gap."}}, "run_times": {"this_property": ["HSE06 single point with band energies (76 atoms, 9 k-points, bands at 3 k-points): 79 s on 32 vCPUs (AMD EPYC).", "HSE06+SOC single point with band energies (76 atoms, 9 k-points, bands at 3 k-points): 14 min on 32 vCPUs (AMD EPYC).", "Together these used 8.4 vCPU-hours."]}}